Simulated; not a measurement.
{"formula": "GdPdBi", "space_group": "F-43m", "property": "relaxed structure and ground state", "method": {"name": "vdW-DF2", "program": "VASP 6.6.1", "in_general": "The crystal is relaxed with density functional theory in VASP, a plane-wave PAW code, using vdW-DF2, a nonlocal van der Waals functional, with spin. DFT starts from a learned potential's guess (PET-MAD or PET-OMat) where that lies near the starting structure, and from the starting structure too where the guess goes far. A few collinear magnetic orders are tried wherever a moment survives, and the relaxation keeps the starting symmetry unless such an order lowers it. All this is at 0 K, for perfectly ordered crystals, without zero-point energy, spin–orbit coupling or a Hubbard U. VASP gives the energies, forces and stresses, and our own optimiser moves the atoms and the cell, with the stress corrected for the finite cutoff."}, "caution": "Some of these results are doubtful; see the notes after them.", "structure": {"cell": {"a": 6.998}, "sites": [["Gd", "4a", 0, 0, 0], ["Pd", "4c", 0.25, 0.25, 0.25], ["Bi", "4b", 0.5, 0.5, 0.5]], "relaxed_in": "vdW-DF2", "starting_structure": "a calculated one from the Materials Project", "before_relaxation": {"space_group": "F-43m", "cell": {"a": 6.736}, "sites": [["Gd", "4a", 0, 0, 0], ["Pd", "4c", 0.25, 0.25, 0.25], ["Bi", "4b", 0.5, 0.5, 0.5]]}}, "values": {"volume_Å3_per_atom": 28.56, "density_g_per_cm3": 9.16, "formation_energy_eV_per_atom": -0.886, "band_gap_eV": 0.0, "magnetic_order": "antiferromagnetic", "net_spin_moment_μB_per_formula_unit": 0.0, "largest_atomic_spin_moment_μB": 6.92}, "notes_on_the_results": {"notes": ["Relaxed GdPdBi: space group F-43m, 3 atoms in the primitive cell, 28.56 Å³ per atom, 9.16 g/cm³", "Neighbours: Gd has 4 Pd at 3.03 Å and 6 Bi at 3.50 Å. Pd has 4 Bi at 3.03 Å and 4 Gd at 3.03 Å. Bi has 4 Pd at 3.03 Å and 6 Gd at 3.50 Å.", "Formation energy: −0.886 eV per atom, from hcp Gd (space group P6_3/mmc, antiferromagnetic in vdW-DF2, unlike the real metal), fcc Pd (space group Fm-3m, ferromagnetic in vdW-DF2, unlike the real metal) and rhombohedral Bi (space group R-3m).", "Magnetism: undecided, since the lowest states are too close to rank with confidence. One has a net moment of 7.0 μB per formula unit, and the results here are for another, which is antiferromagnetic, with no net moment. Spins are opposed in half of the Gd–Gd pairs at 4.95 Å and in all at 7.00 Å. The spins form alternating (111) layers, 4.0 Å apart. The moments within atomic spheres, whose radii are about 0.4 of each atom's shortest bond and so grow with it, are Gd ±6.92 μB.", "This is the lowest state found from four collinear starts. On the structure relaxed from parallel spins, rougher runs with fewer k-points give the states these energies in meV per Gd, by the share of Gd–Gd pairs that are opposed: this order (half at 4.95 Å and all at 7.00 Å), −3.9; 2/3 at 4.95 Å and 1/3 at 7.00 Å, −2.3; parallel, 0; 2/3 at 4.95 Å and none at 7.00 Å, +0.7. With the full k-points, and relaxed only where that promised a gain, this state lies 2.5 meV per Gd below parallel spins. This order promised next to none, so its structure is the one to which the parallel start relaxed.", "Band gap (vdW-DF2): none, or under 0.05 eV, as the valence and conduction bands touch or nearly do. The density of states at the Fermi level, averaged over about 0.1 eV, is 0.21 per eV per atom."]}, "run_times": {"this_calculation": ["VASP, vdW-DF2 single point, 8 runs (spin-polarised): from 23 s (3 atoms, 4×4×4 k-mesh, light settings) to 5.8 min (6 atoms, 864 k-points) on 16 vCPUs, summing to 18 min.", "The learned potential PET-OMat, finite-difference Hessian to precondition DFT's relaxation, 2 runs (3 atoms): 7 s each on 4 vCPUs (AMD EPYC).", "VASP, vdW-DF2 relaxation, 3 runs (3 atoms, spin-polarised, 3 steps): from 2.1 min (6×6×6 k-mesh) to 4.8 min (12×12×12 k-mesh) on 16 vCPUs, summing to 11 min.", "VASP, vdW-DF2 single point with band energies (6 atoms, 864 k-points, bands at 351 k-points, spin-polarised): 18 min on 16 vCPUs (AMD EPYC).", "Together these used 13 vCPU-hours."]}}